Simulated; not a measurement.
{"formula": "YbRhAl", "space_group": "Pnma", "property": "orbital make-up of the electronic states", "method": {"name": "r²SCAN, with Löwdin's projections of the states", "program": "our DFT code", "known_error": "In our tests on 61 crystals, our DFT code and VASP agreed within 0.05 eV on a centre and 1 point on a share nine times in ten, but another choice of orbitals often changes a share by 10 to 60% of itself, and typically moves a centre by 0.1 eV, or by 0.3 for an early metal's d and 0.7 for a metal's p."}, "notes": ["Our DFT code projects the states on free atoms' orbitals, made orthogonal by Löwdin's method, and our own script averages over energy, so counts and shares are approximate.", "A shell's centre is the mean energy of the middle 80% of its filled states, over all its element's atoms, and its marks are the means around their 10% and 90% points. Its count includes its share of the bonds, so a formally empty shell has one too.", "Energies are from the Fermi level, and states are counted down to −12 eV, or −17 for Yb 5d and Al 3p. A shell may have gaps between its marks, so its centre is a mean and needn't be a level. Weight in a distant band can pull a mark far out, and the centre too.", "Densities of states are of both spins, and are converged to about 5%, except beside narrow peaks and in dips. Those at the Fermi level are averaged over about 0.1 eV, so beside a steep edge they take in its tail.", "The rest of the states lies in shells that aren't named, such as most elements' outer s, or in no orbital, as between the atoms. Most metals' empty p shells aren't projected on, so their neighbours' counts and shares take in part of that weight.", "The d shell of Yb is wide enough to take in part of the neighbours' states, so its weight in the filled states and at the Fermi level can be too high.", "These states are calculated without spin–orbit coupling, which would split Yb 4f.", "The remaining notes are on the crystal's structure and ground state.", "r²SCAN binds trivalent Yb too weakly, by about 0.6 eV for each Yb atom beyond its usual error, and divalent YbCl₂ by 0.4, in our tests against measurement. It also puts Yb's filled 4f levels too high, which narrows the gap of a compound of divalent Yb or closes it."], "caution": "The crystal's structure or ground state is in some doubt; see the notes after the results.", "structure": {"cell": {"a": 6.941, "b": 4.089, "c": 7.892}, "sites": [["Yb", "4c", 0.0292, 0.25, 0.1765], ["Rh", "4c", 0.2771, 0.25, 0.8759], ["Al", "4c", 0.1384, 0.25, 0.5591]], "relaxed_in": "r²SCAN", "starting_structure": "a measured one from the Crystallography Open Database"}, "values": {"filled_shells": {"Yb 5d": {"electrons_per_atom": 1.9, "centre_eV": -2.96, "lower_mark_eV": -6.2, "upper_mark_eV": -0.6}, "Yb 4f": {"electrons_per_atom": 13.6, "centre_eV": -0.35, "lower_mark_eV": -0.5, "upper_mark_eV": -0.3}, "Rh 4d": {"electrons_per_atom": 8.5, "centre_eV": -2.61, "lower_mark_eV": -3.9, "upper_mark_eV": -1.5}, "Al 3p": {"electrons_per_atom": 1.9, "centre_eV": -3.05, "lower_mark_eV": -5.5, "upper_mark_eV": -0.6}}, "states_at_the_fermi_level_per_eV_per_atom": 0.87, "mean_states_per_eV_per_atom_in_ranges_from_the_fermi_level": {"−1.5 to 0 eV": 3.44, "−0.3 to 0 eV": 4.26, "0 to 0.3 eV": 0.72, "0 to 1.5 eV": 0.58}, "shares_at_the_fermi_level_percent": {"Yb 4f": 45, "Al 3p": 17, "Rh 4d": 16, "Yb 5d": 14, "the rest": 8}, "states_at_the_fermi_level_per_eV_per_atom_of_its_element": {"Yb 5d": 0.37, "Yb 4f": 1.19, "Rh 4d": 0.42, "Al 3p": 0.44}}, "ground_state": {"method": "r²SCAN", "program": "our DFT code", "energy_above_hull_meV_per_atom": 0, "magnetic_order": "none"}, "notes_on_the_results": {"notes": ["Within 1.5 eV of the Fermi level the density of states, per eV and atom and averaged over about 0.1 eV, is highest (18.51) at −0.35 eV. It stays above half of that from −0.47 to −0.23 eV. Within 1.5 eV of the Fermi level it is lowest (0.47) at −0.90 eV.", "The remaining notes are on the crystal's structure and ground state.", "Learned potentials relaxed some other structures of this formula and put them higher, and DFT didn't calculate them, so one may still be lower.", "Spin–orbit coupling takes the ground state's density of states at the Fermi level from 0.87 to 1.61 per eV per atom. So large a change may come from a sharp peak, and is then unreliable."]}, "run_times": {"this_property": ["Our DFT code, r²SCAN single point with density of states (12 atoms, 225 k-points, 1,440-point k-mesh for the density of states): 49 s on 16 vCPUs (AMD EPYC)."]}}